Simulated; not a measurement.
{"formula": "Hf2ZrGeO8", "space_group": "I-42m", "property": "Seebeck coefficient against doping and temperature", "of": {"carriers": "electrons"}, "method": {"name": "Boltzmann equation at a constant relaxation time, on HSE06's bands with spin–orbit coupling, as our own script fitted them to its levels and r²SCAN's", "program": "The DFT code and BoltzTraP2 26.3.1", "known_error": "In our only tests with gaps over 1 eV in r²SCAN, on three oxides and TiCoSb, whose gaps reach 2.2 eV, it fell short of all 14 measured coefficients, typically by a third."}, "notes": ["BoltzTraP2 interpolated the bands from 109 k-points that symmetry leaves distinct, and misses further points near the edges by about 1 meV.", "Each mass is that of one parabolic band with as many electrons and the same conductivity or Seebeck coefficient.", "The values without an axis are for grains of all orientations side by side.", "While one sign of carrier conducts, the coefficient depends on how the relaxation time changes with energy, and not on its length. The second set of values has scattering in proportion to the density of states, which in doped crystals missed measurements by more, nearly always falling short, and sometimes had the wrong sign.", "Doping only moves the Fermi level in the static crystal's bands, which is crude at 10²¹ per cm³. Phonon drag and polarons are left out, and whether the crystal can be so doped or so heated isn't calculated.", "The remaining notes are on the crystal's structure and ground state.", "The gap in r²SCAN is typically 20 to 30% too narrow, by our tests."], "caution": "Some of these results are doubtful; see the notes after them.", "values": {"net_doping_per_cm3": [1e+18, 1e+19, 1e+20, 1e+21], "seebeck_coefficient_microvolt_per_K": {"300 K": [-708, -510, -317, -150], "600 K": [-793, -595, -397, -202], "900 K": [-830, -632, -434, -236]}, "seebeck_coefficient_with_scattering_by_density_of_states_microvolt_per_K": {"300 K": [-596, -398, -206, -56], "600 K": [-720, -522, -326, -142], "900 K": [-789, -591, -394, -205]}, "seebeck_coefficient_by_axis_microvolt_per_K": {"a": {"300 K": [-714, -516, -323, -153], "600 K": [-793, -595, -397, -200], "900 K": [-824, -626, -427, -228]}, "c": {"300 K": [-676, -478, -286, -134], "600 K": [-793, -595, -398, -210], "900 K": [-866, -668, -470, -279]}}, "conductivity_over_relaxation_time_1e18_per_ohm_m_s": {"300 K": [0.0082, 0.081, 0.79, 6.2], "600 K": [0.0046, 0.046, 0.46, 4.1], "900 K": [0.0033, 0.033, 0.33, 3.1]}, "conductivity_over_relaxation_time_by_axis_1e18_per_ohm_m_s": {"a": {"300 K": [0.01, 0.1, 0.99, 8.1], "600 K": [0.006, 0.06, 0.59, 5.3], "900 K": [0.0042, 0.042, 0.42, 3.9]}, "c": {"300 K": [0.0041, 0.041, 0.38, 2.5], "600 K": [0.002, 0.02, 0.2, 1.7], "900 K": [0.0016, 0.016, 0.15, 1.5]}}, "fermi_level_above_the_conduction_band_bottom_eV": {"300 K": [-0.15, -0.08, -0.02, 0.05], "600 K": [-0.37, -0.25, -0.13, 0.0], "900 K": [-0.61, -0.43, -0.25, -0.06]}, "conductivity_mass_in_electron_masses": {"300 K": [3.4, 3.5, 3.6, 4.5], "600 K": [6.1, 6.1, 6.1, 6.8], "900 K": [8.5, 8.5, 8.5, 9.2]}, "seebeck_mass_in_electron_masses": {"300 K": [5.3, 5.3, 5.4, 6.1], "600 K": [5.1, 5.1, 5.1, 4.9], "900 K": [4.5, 4.5, 4.5, 4.4]}, "highest_power_factor_over_relaxation_time_1e10_W_per_m_K2_s": {"300 K": 14, "600 K": 17, "900 K": 17}, "doping_at_that_power_factor_per_cm3": {"300 K": 9e+20, "600 K": 1e+21, "900 K": 1e+21}, "seebeck_coefficient_at_that_power_factor_microvolt_per_K": {"300 K": -160, "600 K": -202, "900 K": -236}, "gap_of_these_bands_eV": 5.99}, "structure": {"cell": {"a": 4.993, "c": 10.47}, "sites": [["Hf", "4d", 0, 0.5, 0.25], ["Zr", "2a", 0, 0, 0], ["Ge", "2b", 0, 0, 0.5], ["O", "8i", 0.1974, 0.1974, 0.1604], ["O", "8i", 0.2137, 0.2137, 0.4108]], "relaxed_in": "r²SCAN", "starting_structure": "a calculated one, made by putting other elements into a structure from the Materials Project or the Crystallography Open Database and relaxing it with the learned potential PET-OMat"}, "ground_state": {"method": "r²SCAN", "program": "dft", "energy_above_hull_meV_per_atom": 11, "magnetic_order": "none"}, "notes_on_the_results": {"notes": ["The bands are r²SCAN's, corrected by a fit to HSE06's own levels at 38 k-points. Near the edges the fit misses a point that is left out of it by about 2 meV, on average.", "The bands have a gap of 5.99 eV, against a gap of 4.81 eV in r²SCAN with spin–orbit coupling.", "Within 0.3 eV of their bottom, the conduction bands have minima at a point near k = (0.49, 0, 0.01) (4 valleys, in one spin–orbit branch) and at a point near k = (0.5, 0, 0) (4 valleys, in one spin–orbit branch, 0.04 eV higher). Here k is in the reciprocal axes of the conventional cell. Valleys with a barrier of under 15 meV between them count as one. Where the coupling parts the spins, a valley that is named for a point may lie beside it.", "The highest power factor is sought among the dopings of 10¹⁷ to 10²¹ per cm³ that give the coefficient the carriers' own sign, and leave the Fermi level within 0.5 eV of the gap. At 600 and 900 K it is still rising at one of those limits."]}, "run_times": {"this_property": ["r²SCAN+SOC single point with band energies, 3 runs (12 atoms, 75 k-points): from 8 s (bands at 21 k-points) to 18 s (bands at 86 k-points) on 16 vCPUs (AMD EPYC), summing to 39 s.", "r²SCAN+SOC single point with band energies (12 atoms, 75 k-points, bands at 8 k-points): 15 s on 4 vCPUs (AMD EPYC).", "Gaussian-process model of a hybrid's correction to the bands, 3 runs: 1 to 2 s each on 4 vCPUs (Intel Xeon), summing to 4 s.", "HSE06+SOC single point with band energies, 2 runs (12 atoms, 32 k-points, light settings): 59 s (bands at 12 k-points) and 79 s (bands at 18 k-points) on 16 vCPUs (AMD EPYC).", "BoltzTraP2, band interpolation and Boltzmann transport (12 atoms, 20 bands, 109 irreducible k-points): 12 s on 4 vCPUs (Intel Xeon).", "BoltzTraP2, band interpolation and search for valleys (12 atoms, 20 bands, 109 irreducible k-points): 3 s on 4 vCPUs (Intel Xeon).", "Together these used 49 vCPU-minutes."]}}